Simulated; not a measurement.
{"series": "The resistance of grain boundaries in Cu (fcc): symmetric tilt about [-111]", "what_changes": "the tilt angle, which is 0° on (110). A member keeps its usual name, which may be another description of the same boundary.", "about": "These values are gathered from the members' own records, and the series may have further members that aren't given here. A pair of members is compared in the methods that have both. The methods disagree on it if two put it in opposite orders, each by more than any stated margin, and it's otherwise too close to tell if one is within that margin. Signs are counted likewise. A percentage is null where the mean size is within the margin. Agreement between methods doesn't show that they're right.", "quantities": [{"quantity": "the specific resistance at 300 K, in fΩ m²", "methods_and_checks": ["Landauer transmission from plane-wave DFT, in r²SCAN, PBEsol and LAK (the meta-GGA of Lebeda, Aschebrock and Kümmel), across one flat, ordered boundary that r²SCAN relaxed from potentials' proposals. The resistance leaves out the perfect crystals' ballistic one. This method missed its lab check. As a share of what measured polycrystals show for each boundary crossed, which is itself uncertain by up to twofold, the median resistance of clean coincidence boundaries was about 90% in Al, 20% in Cu and 20% in Ni. Against less certain measurements it was about 50% in Au and 80% in Mo. Aluminium's coherent twin resisted 9 times as much as in its one measurement, in each of two programs. Earlier studies by this method missed too, as real boundaries in bulk metals resisted more than the calculated ones."], "members": [{"member": "Σ73 (981)[-111] symmetric tilt boundary, at 11.6°", "note": "Its disturbed atoms lie in separate layers, or spread over more than 9 Å, so it may include a fault beside the named boundary, and its values are those of the whole. Few or none of the search's random starts led straight to this form, so a lower one may well exist. The bicrystal in which it was searched was distorted even in its grains' middles, so thicker grains may have another form. An atom moved by 0.2 Å in the last relaxation, so this form differs from the bicrystal's.", "r²SCAN": 0.0554, "PBEsol": 0.0554, "LAK": 0.0565}, {"member": "Σ57 (871)[-111] symmetric tilt boundary, at 13.2°", "note": "Few or none of the search's random starts led straight to this form, so a lower one may well exist. A lower candidate was set aside, since its grains had distorted to their middles or its relaxation hadn't ended. The bicrystal in which it was searched was distorted even in its grains' middles, so thicker grains may have another form.", "r²SCAN": 0.0641, "PBEsol": 0.0639, "LAK": 0.0653}, {"member": "Σ43 (761)[-111] symmetric tilt boundary, at 15.2°", "r²SCAN": 0.0782, "PBEsol": 0.0777, "LAK": 0.0796}, {"member": "Σ31 (651)[-111] symmetric tilt boundary, at 17.9°", "r²SCAN": 0.0933, "PBEsol": 0.0928, "LAK": 0.0949}, {"member": "Σ21 (541)[-111] symmetric tilt boundary, at 21.8°", "r²SCAN": 0.115, "PBEsol": 0.114, "LAK": 0.118}, {"member": "Σ67 (972)[-111] symmetric tilt boundary, at 24.4°", "r²SCAN": 0.13, "PBEsol": 0.129, "LAK": 0.134}, {"member": "Σ13 (431)[-111] symmetric tilt boundary, at 27.8°", "r²SCAN": 0.142, "PBEsol": 0.141, "LAK": 0.147}, {"member": "Σ39 (752)[-111] symmetric tilt boundary, at 32.2°", "r²SCAN": 0.147, "PBEsol": 0.145, "LAK": 0.151}, {"member": "Σ79 (10 7 3)[-111] symmetric tilt boundary, at 34.0°", "r²SCAN": 0.144, "PBEsol": 0.143, "LAK": 0.149}, {"member": "Σ7 (321)[-111] symmetric tilt boundary, at 38.2°", "r²SCAN": 0.158, "PBEsol": 0.157, "LAK": 0.163}, {"member": "Σ49 (853)[-111] symmetric tilt boundary, at 43.6°", "r²SCAN": 0.164, "PBEsol": 0.163, "LAK": 0.17}, {"member": "Σ19 (532)[-111] symmetric tilt boundary, at 46.8°", "r²SCAN": 0.162, "PBEsol": 0.161, "LAK": 0.167}, {"member": "Σ61 (954)[-111] symmetric tilt boundary, at 52.7°", "note": "Few or none of the search's random starts led straight to this form, so a lower one may well exist.", "r²SCAN": 0.133, "PBEsol": 0.133, "LAK": 0.139}, {"member": "Σ3 (112)[1-10] symmetric tilt boundary, at 60°", "r²SCAN": 0.105, "PBEsol": 0.104, "LAK": 0.109}], "agreement": {"margin": 0.005, "all methods": {"on_each_member's_sign": {"agree": 14, "disagree": 0}, "on_each_pair's_order": {"agree": 85, "disagree": 0, "too_close_to_tell": 6}}, "PBEsol against r²SCAN": {"on_each_member's_sign": {"agree": 14, "disagree": 0}, "on_each_pair's_order": {"agree": 85, "disagree": 0, "too_close_to_tell": 6}, "mean_difference": -0.0008, "mean_absolute_difference_as_percent_of_the_mean_size": 0.7, "mean_absolute_difference_in_changes_between_members_as_percent_of_their_mean_size": 1.3}, "LAK against r²SCAN": {"on_each_member's_sign": {"agree": 14, "disagree": 0}, "on_each_pair's_order": {"agree": 85, "disagree": 0, "too_close_to_tell": 6}, "mean_difference": 0.00374, "mean_absolute_difference_as_percent_of_the_mean_size": 3.1, "mean_absolute_difference_in_changes_between_members_as_percent_of_their_mean_size": 4.8}}}]}